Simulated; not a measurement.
{"formula": "KNaLaNbO5", "space_group": "P4/nmm", "property": "point defect", "of": {"defect": "Ba on K's site"}, "method": {"name": "DD-RSH-CAM supercell at one k-point, with the atoms held where r²SCAN left them after a search in PBEsol, and corrected for its size", "program": "VASP 6.6.1, with our DFT code for the band gap and the permittivities, and pydefect 0.10.1 for the correction", "known_error": "Seventeen donors' levels were 0.19 eV from measured ones on average, but the six deeper than 0.1 eV were 0.4 off and the worst 1.7."}, "notes": ["Charges from +1 to −1 were calculated, in a supercell of 72 atoms whose images lie 11.6 Å apart. There, at one mean-value k-point, away from Γ, VASP relaxed twelve defect structures with PBEsol, and then, with r²SCAN, the best at each charge that the defect held. A relaxation stops, often at its first step in the second functional, once it is predicted to gain under 4 meV more in the first or 8 meV in the second, and that gain is counted. One that runs out of steps may have up to 50 meV left. The size correction (after Kumagai and Oba) uses a static permittivity of 13.7 to 13.9 by axis.", "VASP then ran DD-RSH-CAM on three of the defect's structures and on the perfect cell, with the atoms held. Those are the states that were stable in r²SCAN or might become so, and the hybrid hasn't tested any other charge. The valence-band top is the perfect cell's highest level, moved by r²SCAN's step from its k-point to the true top, and the gap of 6.8 eV is DD-RSH-CAM's by our DFT code. DD-RSH-CAM's share of exact exchange falls from 100% at short range to 30% at long range, which is the inverse of the crystal's electronic permittivity, and is half way between at 0.4 Å. Where a band edge is made of d levels whose shell isn't full, DD-RSH-CAM's gap can be far too wide: by 1 to 3 eV in the monoxides from MnO to NiO (Liu et al., 2020, J. Phys.: Condens. Matter 32, 015502). In our tests it is 0.7 eV too wide in TiO₂, whose shell is empty, and in LiCoO₂, whose cobalt has no moment, it is 6.5 eV where HSE06 gives 4.2.", "Only the nearest neighbours are listed, so longer bonds may be left out.", "The remaining notes are on the crystal's structure and ground state.", "In a wide-gap oxide of Ti, V, Nb, Ta, Mo or W, the gap in r²SCAN is typically 0 to 15% below the measured edge of absorption, by our tests."], "structure": {"origin_choice": 2, "cell": {"a": 5.796, "c": 8.271}, "sites": [["K", "2a", 0.75, 0.25, 0], ["Na", "2c", 0.25, 0.25, 0.2413], ["La", "2b", 0.75, 0.25, 0.5], ["Nb", "2c", 0.25, 0.25, 0.747], ["O", "2c", 0.25, 0.25, 0.9686], ["O", "8j", 0.0216, 0.0216, 0.6762]], "relaxed_in": "r²SCAN", "starting_structure": "a measured one from the Crystallography Open Database"}, "values": {"host_band_gap_eV": 6.76, "stable_charges": [1, 0], "further_charges_may_be_stable": true, "transition_levels": [{"charges": "+1/0", "above_valence_band_eV": 5.76, "below_conduction_band_eV": 1.0}]}, "ground_state": {"method": "r²SCAN", "program": "our DFT code", "energy_above_hull_meV_per_atom": 0, "magnetic_order": "none"}, "notes_on_the_results": {"notes": ["As the Fermi level rises through the gap, the defect's charge goes from +1 to 0. (+1/0) lies 5.76 eV above the valence-band top and 1.00 eV below the conduction-band bottom. No negative state was found to be stable in the gap (but no starting structure put a second electron into the first one's distortion).", "Counting from the valence-band top, the study from r²SCAN's energies, in HSE06's gap of 5.1 eV, has (+1/0) at 4.10 eV. That puts (+1/0) 0.97 eV below HSE06's conduction-band bottom. That study's energy at a charge of 0 isn't plain r²SCAN's, whose self-interaction tends to spread a carrier. The trapped electron's energy is taken from its orbital, as calculated in the same structure without that carrier.", "At a charge of +1, it has 12 O at 2.79 to 3.55 Å and 4 Na at 3.48 to 3.67 Å, where K had 12 O at 2.91 to 3.38 Å and 4 Na at 3.52 Å. At a charge of 0, with one unpaired electron and 86% of the atoms' spin on one Nb, it has 8 O at 2.79 to 3.08 Å, 1 Nb at 3.36 Å and 3 Na at 3.42 to 3.71 Å, where K had 12 O at 2.91 to 3.38 Å and 4 Na at 3.52 Å (of which 1 Na is now 3.79 Å away and 4 O are now 3.63 to 3.69 Å away), and lies 0.3 Å off the site.", "With self-interaction taken out, the study in r²SCAN traps an electron 0.97 eV from the conduction-band bottom, at a charge of 0. Methods can differ by half an eV or more on such a carrier, even on one structure.", "Much of the conduction-band bottom lies on La, whose 4f levels r²SCAN misplaces, so the defect's levels are less sure than usual. At a charge of −1 the extra electrons spread widely from each of the search's usual starting structures that settled in PBEsol, whose conduction band lies too low. So four distorted starting structures were relaxed again at a k-point where that band lies 0.20 eV higher. The lowest structure that kept those electrons localised gave no such state back at the usual k-point, with its atoms held. A DX centre isn't ruled out."]}, "run_times": {"this_property": ["Our DFT code, r²SCAN DFPT permittivity and Born charges with their ground state (18 atoms, 36 k-points, further k-points of its own for the field's response): 12 s on 16 vCPUs (AMD EPYC).", "Our DFT code, RPA@r²SCAN dielectric matrix at one q-point with its ground state (18 atoms, 2 k-points, 1,159 empty bands, 150 eV screening cutoff): 23 s on 16 vCPUs (AMD EPYC).", "Our DFT code, DD-RSH-CAM single point (18 atoms, 32 k-points): 48 s on 16 vCPUs (AMD EPYC).", "Our DFT code, r²SCAN single point (18 atoms, 36 k-points): 7 s on 4 vCPUs (Intel Xeon 6975P-C).", "Our DFT code, HSE06 single point (18 atoms, 32 k-points): 42 s on 16 vCPUs (AMD EPYC).", "Our DFT code, r²SCAN single point with band energies (18 atoms, 64 k-points, bands at 4 k-points): 12 s on 4 vCPUs (AMD EPYC).", "Our DFT code, r²SCAN DFPT Γ-point phonons, permittivity and Born charges with their ground state (18 atoms, 36 k-points, further k-points of its own for the field's response): 37 s on 16 vCPUs (AMD EPYC).", "pydefect, finite-size charge corrections, 25 runs: 2 to 3 s each on 4 vCPUs, summing to 66 s.", "Its runs, timed or not, include those on the perfect crystal, and the semilocal search for the defect's structures."]}}